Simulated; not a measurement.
{"formula": "KAg3O2", "space_group": "Ibam", "property": "effective masses", "method": {"name": "r²SCAN without spin–orbit coupling or phonons, as the bare bands' conductivity masses, averaged over each edge's carriers at 300 K", "program": "The DFT code and BoltzTraP2 26.3.1"}, "notes": ["A carrier's mass is the harmonic mean over directions.", "The distance to the next band is the least at one k-point, among the states within 0.1 eV of the edge.", "The remaining notes are on the crystal's structure and ground state.", "r²SCAN puts Cu's and Ag's filled d levels too high, so such a compound's gap is typically 0.8 to 1.5 eV too narrow, and can close."], "caution": "Some of these results are doubtful; see the notes after them.", "structure": {"cell": {"a": 6.347, "b": 11.073, "c": 6.185}, "sites": [["K", "4a", 0, 0, 0.25], ["Ag", "4d", 0.5, 0, 0], ["Ag", "8e", 0.25, 0.25, 0.25], ["O", "8j", 0.2491, 0.1238, 0]], "relaxed_in": "r²SCAN", "starting_structure": "a calculated one from the Alexandria database"}, "values": {"electron_mass_mₑ": 1.1, "electron_masses_by_direction_mₑ": {"along c": 0.84, "along b": 1.2, "along a": 1.7}, "electron_density_of_states_mass_mₑ": 1.3, "effective_density_of_conduction_states_at_300_K_per_cm3": 3.7e+19, "conduction_bottom_at": "Γ", "distance_to_the_next_conduction_band_eV": 1.32, "hole_mass_mₑ": 0.82, "hole_masses_by_direction_mₑ": {"along a": 0.58, "along c": 0.69, "along b": 2.2}, "hole_density_of_states_mass_mₑ": 0.89, "effective_density_of_valence_states_at_300_K_per_cm3": 2.1e+19, "valence_top_at": "Γ", "distance_to_the_next_valence_band_eV": 0.2}, "ground_state": {"method": "r²SCAN", "program": "dft", "energy_above_hull_meV_per_atom": 16, "magnetic_order": "none"}, "notes_on_the_results": {"notes": ["The gap of these bands, 0.93 eV, is well under HSE06's with spin–orbit coupling, 1.74, so their edges may be other states than the real ones, or have other shapes."], "on_the_method": {"known_error": "These bands' gap is far from HSE06's, which our tests don't cover, and a light band's mass can then be off by a factor of two or more."}}, "run_times": {"this_property": ["r²SCAN single point with band energies (12 atoms, 5×5×5 k-mesh, bands at 48 k-points): 42 s on 4 vCPUs (Intel Xeon).", "r²SCAN single point with band energies, 4 runs (12 atoms, 5×5×5 k-mesh): from 13 s (bands at 114 k-points) to 34 s (bands at 177 k-points) on 16 vCPUs (Intel Xeon), summing to 87 s.", "BoltzTraP2, band interpolation and Boltzmann transport (12 atoms, 3 bands, 319 irreducible k-points): 3 s on 4 vCPUs (Intel Xeon).", "Together these used 26 vCPU-minutes."]}}